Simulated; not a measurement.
{"formula": "Ba2PtGa5", "space_group": "Cmcm", "property": "electric field gradients and quadrupole couplings", "method": {"name": "r²SCAN", "program": "dft", "known_error": "These runs use's own PAW data, which differ from the ground state's."}, "notes": ["The gradients are for atoms at rest. Vzz is the tensor's principal value of largest size. A coupling is the size of eQVzz/h, for the isotope's tabulated quadrupole moment Q (Stone, IAEA, INDC(NDS)-0833, 2021). A site's number counts its element's sites in the structure's order.", "Spin–orbit coupling is left out, which can move the gradients at and beside Pt. In our tests it moved some heavy elements' by next to nothing, and Bi's in Bi₂Se₃ by over half.", "We haven't compared a gradient at Pt with measurement, so the known error doesn't cover it."], "caution": "Some of these results are doubtful; see the notes after them.", "structure": {"cell": {"a": 4.594, "b": 18.015, "c": 9.244}, "sites": [["Ba", "4a", 0, 0, 0], ["Ba", "4c", 0, 0.2042, 0.25], ["Pt", "4c", 0, 0.5645, 0.25], ["Ga", "4c", 0, 0.4233, 0.25], ["Ga", "8f", 0, 0.1803, 0.6114], ["Ga", "8f", 0, 0.3584, 0.5154]], "relaxed_in": "r²SCAN", "starting_structure": "a calculated one from the Alexandria database"}, "values": {"sites": {"Ba1": {"Vzz_1e21_V_per_m2": -8.68, "asymmetry": 0.65, "isotope": "137Ba", "quadrupole_coupling_size_MHz": 49.5, "highest_NQR_line_MHz": 26.4}, "Ba2": {"Vzz_1e21_V_per_m2": -6.79, "asymmetry": 0.64, "isotope": "137Ba", "quadrupole_coupling_size_MHz": 38.8, "highest_NQR_line_MHz": 20.7}, "Pt": {"Vzz_1e21_V_per_m2": 40.4, "asymmetry": 0.22, "Vzz_axis": "along a"}, "Ga1": {"Vzz_1e21_V_per_m2": 7.82, "asymmetry": 0.13, "isotope": "69Ga", "quadrupole_coupling_size_MHz": 32.3, "highest_NQR_line_MHz": 16.2}, "Ga2": {"Vzz_1e21_V_per_m2": -7.0, "asymmetry": 0.97, "isotope": "69Ga", "quadrupole_coupling_size_MHz": 29.0, "highest_NQR_line_MHz": 16.6}, "Ga3": {"Vzz_1e21_V_per_m2": 6.51, "asymmetry": 0.5, "isotope": "69Ga", "quadrupole_coupling_size_MHz": 26.9, "highest_NQR_line_MHz": 14.0}}}, "ground_state": {"method": "r²SCAN", "program": "dft", "energy_above_hull_meV_per_atom": 78, "magnetic_order": "none"}, "notes_on_the_results": {"notes": ["By Löwdin's projections in the DFT code, Pt's d orbitals hold 9.09 electrons, and dxy + dx²−y² − (dxz + dyz)/2 − dz² is −0.16, with z along the axis of Vzz. These counts move charge from anions to cations, so they compare only between sites with like neighbours, and to about 0.03 electron. A positive imbalance makes Vzz more positive, but uneven p orbitals, which aren't counted, often outweigh it.", "The gradient at Pt is what is left of large parts that cancel.", "At Ba1, Ba2, Ga1, Ga2 and Ga3, a coarser mesh of k-points may change the gradient by up to a quarter, or by 0.04 × 10²¹ V/m² where it is small.", "Where the asymmetry is near 1, Vzz's sign and axis say little."]}, "run_times": {"this_property": ["r²SCAN single point with electric field gradients (16 atoms, 540 k-points): 1.8 min on 4 vCPUs (Intel Xeon).", "r²SCAN single point with electric field gradients on a coarser k-mesh as a check (16 atoms, 270 k-points): 98 s on 4 vCPUs (Intel Xeon).", "r²SCAN single point (16 atoms, 270 k-points): 30 s on 16 vCPUs (AMD EPYC).", "Together these used 22 vCPU-minutes."]}}